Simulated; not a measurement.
{"formula": "AlN", "space_group": "P6_3mc", "property": "point defect", "of": {"defect": "interstitial Co"}, "method": {"name": "HSE06 supercell at one k-point, with the atoms relaxed from where r²SCAN left them after a search in PBEsol, and corrected for its size, with r²SCAN's changes of energy in a larger supercell of 156 atoms", "program": "VASP 6.6.1, with our DFT code for the band gap and the permittivities, and pydefect 0.10.1 for the correction", "known_error": "Twelve levels of V to Ni in five semiconductors, none an oxide or halide, lay 0.2 eV too near the valence band on average and up to 0.75; those tests had no larger supercell and no relaxation in the hybrid. This method failed a later check on impurities of many sorts, though it would have passed without the cases in Ge. It missed 11 of 52 measured levels, and we allowed at most a fifth. With each missed one put at a band edge, it was off by 17% of the gap on average, and a guess of mid-gap by 24%. That leaves out 54 more, which it hadn't settled or hadn't been run for. Of the 33 in hosts other than Ge it missed 2, and was off by 9%, against that guess's 24%."}, "notes": ["Charges from +3 to −3 were calculated, in a supercell of 64 atoms whose images lie 9.6 Å apart. There, at one mean-value k-point, away from Γ, VASP relaxed 28 defect structures with PBEsol, and then, with r²SCAN, the best at each charge that the defect held. A relaxation stops, often at its first step in the second functional, once it is predicted to gain under 4 meV more in the first or 8 meV in the second, and that gain is counted. One that runs out of steps may have up to 50 meV left. The size correction (after Kumagai and Oba) uses a static permittivity of 7.7 to 9.1 by axis.", "Only its likeliest places were calculated, so a lower one may have been missed. Only the nearest neighbours are listed, so longer bonds may be left out.", "The remaining notes are on the crystal's structure and ground state.", "The gap in r²SCAN is typically 20 to 30% too narrow, by our tests."], "caution": "Some of these results are doubtful; see the notes after them.", "structure": {"cell": {"a": 3.107, "c": 4.979}, "sites": [["Al", "2b", "1/3", "2/3", 0], ["N", "2b", "1/3", "2/3", 0.3816]], "relaxed_in": "r²SCAN", "starting_structure": "a measured one from the Crystallography Open Database"}, "values": {"host_band_gap_eV": 5.6, "stable_charges": [3, 2, 1, 0, -1], "transition_levels": [{"charges": "+3/+2", "above_valence_band_eV": 0.1, "below_conduction_band_eV": 5.5}, {"charges": "+2/+1", "above_valence_band_eV": 1.41, "below_conduction_band_eV": 4.19}, {"charges": "+1/0", "above_valence_band_eV": 4.37, "below_conduction_band_eV": 1.23}, {"charges": "0/-1", "above_valence_band_eV": 4.91, "below_conduction_band_eV": 0.69}], "capture_of_a_carrier": {"charge_before": 2, "captures": "electron", "zero_phonon_line_eV": 4.19, "relaxation_energy_eV": 0.72, "mean_phonon_energy_meV": 89, "huang_rhys_factor": 8.0, "classical_barrier_to_nonradiative_capture_eV": 4.22, "emission_peak_if_radiative_eV": 3.48, "emission_width_at_300_K_eV": 0.61}}, "ground_state": {"method": "r²SCAN", "program": "our DFT code", "energy_above_hull_meV_per_atom": 0, "magnetic_order": "none"}, "notes_on_the_results": {"notes": ["VASP then relaxed the perfect cell and seven of the defect's structures in HSE06, on the same lattice. The perfect cell's atoms hardly moved. The valence-band top is the perfect cell's highest level, moved by r²SCAN's step from its k-point to the true top, and the gap of 5.6 eV is HSE06's by our DFT code.", "With r²SCAN, VASP also relaxed the states that are stable or nearly so in a larger supercell, of 156 atoms whose images lie 12.3 Å apart, and corrected them likewise. That changed their energies by −0.15 eV at +3, −0.10 eV at +2, −0.05 eV at +1, −0.01 eV at 0 and −0.05 eV at −1. HSE06 wasn't run in that cell, and its energies at those charges are given the same changes.", "As the Fermi level rises through the gap, the defect's charge goes from +3 to +2, then +1, then 0, then −1. (+3/+2) lies 0.10 eV above the valence-band top and 5.50 eV below the conduction-band bottom. (+2/+1) lies 1.41 eV above the valence-band top and 4.19 eV below the conduction-band bottom. (+1/0) lies 4.37 eV above the valence-band top and 1.23 eV below the conduction-band bottom. (0/−1) lies 4.91 eV above the valence-band top and 0.69 eV below the conduction-band bottom.", "Counting from the valence-band top, the study from r²SCAN's energies, in the same gap, has (+3/+2) at 0.76 eV; (+2/+1) at 1.42 eV; (+1/0) at 4.16 eV; (0/−1) at 4.65 eV.", "At a charge of +3, it has 6 N at 2.01 to 2.09 Å and 3 Al at 2.22 Å. At a charge of +2, with three unpaired electrons and 86% of the atoms' spin on one Co, it has 6 N at 2.02 to 2.30 Å and 3 Al at 2.25 Å. At a charge of +1, with two unpaired electrons and 89% of the atoms' spin on one Co, it has 6 N at 2.06 to 2.33 Å and 6 Al at 2.22 to 2.45 Å. At a charge of 0, with one unpaired electron and 91% of the atoms' spin on one Co, it has 3 N at 1.87 to 1.99 Å and 3 Al at 2.17 to 2.27 Å. At a charge of −1, it has 3 N at 1.95 Å and 4 Al at 2.12 to 2.35 Å.", "The defect's own relaxation in HSE06 gained 0.02 eV at +3, 0.03 eV at +2, 0.01 eV at +1, 0.01 eV at 0, 0.01 eV at −1, 0.01 eV at −2 and 0.01 eV at −3.", "At a charge of +2 the defect can capture an electron from the conduction-band bottom, which frees 4.19 eV. The atoms then move, by 0.9 amu^½ Å in mass-weighted distance, and give 0.72 eV to phonons, so the emission peaks at 3.48 eV. Of that relaxation, 0.27 eV is the correction for the cell's size, mostly for the ions' polarisation beyond it. The motion and its forces are only those within the cell. By the forces that set off that motion, the phonons' mean energy is 89 meV, and so the Huang–Rhys factor is 8.0. That makes the band 0.60 eV wide at half its height in the cold, and 0.61 eV at 300 K. The two states' parabolas cross 4.2 eV up, which is the classical barrier to capture without light. Any error in HSE06's gap passes into these energies. Stiff modes rule the phonons' mean energy, so the Huang–Rhys factor is a lower bound. This isn't the light of a transition within Co's own d or f shells, which wasn't calculated. In our one test, HSE06 put the emission of C in GaN 0.6 eV too low.", "Where Co has a partly filled d or f shell, its levels are less sure, since its starting structures and spins come from semilocal functionals, and a hybrid too can misplace such a shell. That near the valence-band top, and at so high a charge, (+3/+2) may not lie in the gap at all, given the error of the correction for the cell's size.", "In r²SCAN another spin lay about as low at a charge of +2. The hybrid may not have been run with that spin, so such a charge may be more stable than it seems here.", "HSE06 often makes so wide a gap too narrow, by a few tenths of an eV or, in the widest, by over 2 eV, so levels may lie further from one edge or both than is given, and one just inside the true gap may be missed.", "The functionals r²SCAN, HSE06 and DD-RSH-CAM agree that this defect can turn positive (a donor level) or negative (an acceptor level), but not on its charges: in r²SCAN and HSE06 it is stable at a charge of +3, +2, +1, 0 and −1; in DD-RSH-CAM at +2, +1 and −2. A level counts here however deep it is, and needn't dope the crystal. Further charges may be stable in r²SCAN and DD-RSH-CAM. Of the levels that can be compared, (+2/+1) differs most: r²SCAN, HSE06 and DD-RSH-CAM put it 25%, 25% and 45% of the way up their gaps, and differ by 20% of the gap. These results aren't independent: each hybrid starts from r²SCAN's structures and spins and tries no other charge, and r²SCAN takes HSE06's band edges.", "Across a series of dopants between the atoms in this crystal, r²SCAN, HSE06 and DD-RSH-CAM mostly agree on the trend of the levels that all three give as values. Among 12 dopants, 110 pairs of those levels have the same charges and lie at least 5% of the gap apart in some functional, and all three put 99 of these pairs in the same order. That leaves out any level that one of them doesn't settle, on which they may agree less. On whether a dopant can turn positive, negative, both or neither anywhere in the gap, they agree for 7 of the 10 whose stable charges all three give.", "The remaining notes are on the crystal's structure and ground state.", "Only estimates put some other structures of this formula higher, so one may still be lower. They rest partly on a stored DFT result in our DFT code's r²SCAN, and partly on structures that a learned potential relaxed, and DFT didn't."]}, "run_times": {"this_property": ["Our DFT code, r²SCAN single point (4 atoms, 320 k-points): 4 s on 4 vCPUs (AMD EPYC).", "Our DFT code, HSE06 single point (4 atoms, 144 k-points): 3 s on 16 vCPUs (AMD EPYC).", "Our DFT code, r²SCAN single point with band energies (4 atoms, 600 k-points, bands at 4 k-points): 4 s on 4 vCPUs (AMD EPYC).", "Our DFT code, r²SCAN DFPT Γ-point phonons, permittivity and Born charges with their ground state (4 atoms, 320 k-points, further k-points of its own for the field's response): 8 s on 4 vCPUs (Intel Xeon).", "pydefect, finite-size charge corrections, 46 runs: 2 to 3 s each on 4 vCPUs, summing to 1.8 min.", "Its runs, timed or not, include those on the perfect crystal, and the semilocal search for the defect's structures."]}}